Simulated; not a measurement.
{"formula": "NaCdCl3", "space_group": "R-3", "property": "refractive index and optical absorption", "method": {"name": "r²SCAN+rVV10 by independent particles, moved to HSE06's gap, without excitons, local fields, phonons or spin–orbit coupling", "program": "dft", "known_error": "In our tests on 54 crystals with direct gaps over 1.2 eV, it missed the refractive index measured below the gap by 3% on average, while Abbe numbers were about a quarter too high, and absorption near the edge was often only half the measured."}, "notes": ["The onsets rest on HSE06's gap, which is too narrow in such halides, and leave out excitons, which lower a real edge and so take back part of that error. In our tests on five, that gap lay from 1.5 eV under the measured edge of absorption to 0.3 above it.", "The remaining notes are on the crystal's structure and ground state.", "The gap of a halide in r²SCAN+rVV10 is typically 25 to 35% too narrow, by our tests."], "structure": {"cell": {"a": 6.727, "c": 18.522}, "sites": [["Na", "6c", 0, 0, 0.1476], ["Cd", "6c", 0, 0, 0.3435], ["Cl", "18f", 0.0156, 0.3668, 0.9193]], "relaxed_in": "r²SCAN+rVV10", "starting_structure": "a calculated one, made by putting other elements into a structure from the Materials Project or the Crystallography Open Database and relaxing it with the learned potential PET-OMat"}, "values": {"refractive_index_at_long_wavelengths": 1.74, "electronic_permittivity": 3.01, "refractive_index_at_589_nm": 1.76, "refractive_index_at_589_nm_by_polarisation": {"across c": 1.77, "along c": 1.75}, "birefringence_at_long_wavelengths": 0.011, "birefringence_at_589_nm": 0.012, "abbe_number": 40, "onset_of_direct_absorption_at_1_per_μm_eV": 5.45, "onset_above_band_gap_eV": 0.21, "onset_of_direct_absorption_at_10_per_μm_eV": 6.0, "direct_absorption_at_589_nm_per_μm": 0, "efficiency_of_an_ideal_solar_cell_0.5_μm_thick_by_direct_absorption_percent": 0.0}, "ground_state": {"method": "r²SCAN+rVV10", "program": "dft", "energy_above_hull_meV_per_atom": 6, "magnetic_order": "none"}, "notes_on_the_results": {"notes": ["Every transition is moved up by 0.77 eV, which makes the least direct gap 5.34 eV, as in HSE06. The band gap in HSE06 is 5.25 eV, and without phonons nothing is absorbed between the two.", "The transition across r²SCAN+rVV10's least direct gap, at Γ, is forbidden or nearly so: its Kane energy 2|p|²/m is under 0.01 eV. The first transition at that point whose mean Kane energy is 1 eV or more lies 0.10 eV higher.", "The polarisations' onsets lie close together: their spread, from where one reaches 1 per μm to where all do, is 0.07 eV.", "Up to 12 eV, the mean ε₂, smoothed by 0.1 eV, has peaks of 2.3 at 7.0 eV and 5.7 at 8.8 eV."]}, "run_times": {"this_property": ["HSE06 single point with band energies (10 atoms, 25 k-points, bands at 4 k-points): 10 s on 16 vCPUs (AMD EPYC).", "r²SCAN+rVV10 single point with independent-particle optics (10 atoms, 81 k-points, 95 bands, k·p interpolation between the k-points): 50 s on 4 vCPUs (Intel Xeon).", "r²SCAN+rVV10 single point with independent-particle optics (10 atoms, 81 k-points, 1 k-point for the optics, 26 empty bands): 31 s on 4 vCPUs (Intel Xeon).", "Together these used 8.1 vCPU-minutes."]}}